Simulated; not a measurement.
{"formula": "HfVRhAl", "space_group": "F-43m", "property": "orbital make-up of the electronic states", "method": {"name": "r²SCAN, with Löwdin's projections of the states", "program": "our DFT code", "known_error": "In our tests on 61 crystals, our DFT code and VASP agreed within 0.05 eV on a centre and 1 point on a share nine times in ten, but another choice of orbitals often changes a share by 10 to 60% of itself, and typically moves a centre by 0.1 eV, or by 0.3 for an early metal's d and 0.7 for a metal's p."}, "notes": ["Our DFT code projects the states on free atoms' orbitals, made orthogonal by Löwdin's method, and our own script averages over energy, so counts and shares are approximate.", "A shell's centre is the mean energy of the middle 80% of its filled states, over all its element's atoms, and its marks are the means around their 10% and 90% points. Its count includes its share of the bonds, so a formally empty shell has one too.", "The shares of the highest filled and the lowest empty state are means over any states that are degenerate with them. Those within 0.3 eV can differ, since a flatter band nearby can outweigh that state.", "The rest of the states lies in shells that aren't named, such as most elements' outer s, or in no orbital, as between the atoms. Most metals' empty p shells aren't projected on, so their neighbours' counts and shares take in part of that weight.", "These states are calculated without spin–orbit coupling, which would split Hf 5d.", "The remaining notes are on the crystal's structure and ground state.", "In an intermetallic compound, boride, carbide or silicide of a transition metal, the gap in r²SCAN can be too wide as well as too narrow.", "r²SCAN can choose the wrong magnetic order, or give one to a crystal that really has none."], "values": {"filled_shells": {"Hf 5d": {"electrons_per_atom": 3.1, "centre_eV": -2.7, "lower_mark_eV": -5.4, "upper_mark_eV": -0.9}, "V 3d": {"electrons_per_atom": 3.9, "centre_eV": -1.76, "lower_mark_eV": -3.9, "upper_mark_eV": -0.9}, "Rh 4d": {"electrons_per_atom": 8.3, "centre_eV": -3.26, "lower_mark_eV": -4.6, "upper_mark_eV": -1.8}, "Al 3p": {"electrons_per_atom": 2.5, "centre_eV": -3.1, "lower_mark_eV": -5.4, "upper_mark_eV": -1.0}}, "shares_within_0.3_eV_of_the_valence_band_top_percent": {"Hf 5d": 38, "V 3d": 33, "Rh 4d": 16, "Al 3p": 4, "the rest": 9}, "shares_within_0.3_eV_of_the_conduction_band_bottom_percent": {"Rh 4d": 34, "V 3d": 29, "Hf 5d": 20, "Al 3p": 6, "the rest": 11}, "shares_of_the_highest_filled_state_percent": {"Hf 5d": 47, "V 3d": 26, "Rh 4d": 15, "Al 3p": 1, "the rest": 11}, "shares_of_the_lowest_empty_state_percent": {"Rh 4d": 55, "Hf 5d": 21, "Al 3p": 8, "V 3d": 3, "the rest": 13}, "other_spins_edge_below_the_valence_band_top_eV": 0.44, "other_spins_edge_above_the_conduction_band_bottom_eV": 0.24, "top_and_bottom_have_opposite_spins": false}, "structure": {"cell": {"a": 6.327}, "sites": [["Hf", "4a", 0, 0, 0], ["V", "4c", 0.25, 0.25, 0.25], ["Rh", "4d", 0.75, 0.75, 0.75], ["Al", "4b", 0.5, 0.5, 0.5]], "relaxed_in": "r²SCAN", "starting_structure": "a calculated one from the Alexandria database"}, "ground_state": {"method": "r²SCAN", "program": "our DFT code", "energy_above_hull_meV_per_atom": 0, "magnetic_order": "ferromagnetic"}, "notes_on_the_results": {"notes": ["Energies are from the valence-band top, and states are counted down to −12 eV, or −17 for Hf 5d, V 3d and Al 3p. A shell may have gaps between its marks, so its centre is a mean and needn't be a level. Weight in a distant band can pull a mark far out, and the centre too."]}, "run_times": {"this_property": ["Our DFT code, r²SCAN single point with density of states (4 atoms, 8×8×8 k-mesh, 15×15×15 k-mesh for the density of states, spin-polarised): 28 s on 4 vCPUs (AMD EPYC)."]}}